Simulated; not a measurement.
{"formula": "Eu2AsI", "space_group": "R-3m", "property": "electric field gradients and quadrupole couplings", "method": {"name": "r²SCAN+rVV10", "program": "dft", "known_error": "In our tests on 74 crystals, none a known magnet or with a U, 83 quadrupole couplings lay typically 10% from the measured ones, but small ones can be far off, and in four salts with nearly degenerate d orbitals Fe's Mössbauer splittings were mostly 1.6 to 3 times too large."}, "notes": ["The gradients are for atoms at rest. Vzz is the tensor's principal value of largest size. A coupling is the size of eQVzz/h, for the isotope's tabulated quadrupole moment Q (Stone, IAEA, INDC(NDS)-0833, 2021).", "Spin–orbit coupling is left out, which can move the gradients at and beside Eu and I. In our tests it moved some heavy elements' by next to nothing, and Bi's in Bi₂Se₃ by over half.", "We haven't compared a gradient at Eu with measurement, so the known error doesn't cover it.", "The gradients are those of the magnetic state, whose order, uneven filling of the orbitals or slight distortion can give a site a gradient or an asymmetry that the structure's symmetry forbids. Where it makes a site's atoms differ, the largest is given. An NQR line leaves out the hyperfine field of that order, which would split it.", "The remaining notes are on the crystal's structure and ground state.", "r²SCAN can make the volume of a compound of divalent Eu 5% too small."], "caution": "Some of these results are doubtful; see the notes after them.", "values": {"sites": {"Eu": {"Vzz_1e21_V_per_m2": 5.06, "asymmetry": 0.0, "isotope": "151Eu", "quadrupole_coupling_size_MHz": 111, "highest_NQR_line_MHz": 33.2}, "As": {"Vzz_1e21_V_per_m2": 2.8, "asymmetry": 0.0, "isotope": "75As", "quadrupole_coupling_size_MHz": 21.0, "highest_NQR_line_MHz": 10.5}, "I": {"Vzz_1e21_V_per_m2": 0.1, "asymmetry": 0.0, "Vzz_axis": "along c", "isotope": "127I", "quadrupole_coupling_size_MHz": 1.73, "highest_NQR_line_MHz": 0.518}}}, "structure": {"cell": {"a": 4.448, "c": 22.652}, "sites": [["Eu", "6c", 0, 0, 0.2647], ["As", "3a", 0, 0, 0], ["I", "3b", 0, 0, 0.5]], "relaxed_in": "r²SCAN+rVV10", "starting_structure": "a calculated one, made by putting other elements into a structure from the Materials Project or the Crystallography Open Database and relaxing it with the learned potential PET-OMat"}, "ground_state": {"method": "r²SCAN+rVV10", "program": "dft", "energy_above_hull_meV_per_atom": 0, "magnetic_order": "ferromagnetic"}, "notes_on_the_results": {"notes": ["By Löwdin's projections, I's p orbital along the axis of Vzz holds 1.72 electrons, and the two across it 1.74 each on average. These counts move charge from anions to cations, so they compare only between sites with like neighbours, and to about 0.03 electron. In our tests an imbalance of under 0.2 electron followed the gradient poorly.", "At Eu and As, a coarser mesh of k-points may change the gradient by up to a quarter, or by 0.04 × 10²¹ V/m² where it is small.", "The remaining notes are on the crystal's structure and ground state.", "r²SCAN puts europium's filled 4f states too high, which often closes a gap, and then makes its magnetic order unreliable. In that functional the crystal's electrons nearly fill whole bands, so the real one may well be a semiconductor.", "Spin–orbit coupling takes the ground state's density of states at the Fermi level from 0.33 to 1.04 per eV per atom. So large a change may come from a sharp peak, and is then unreliable.", "r²SCAN+rVV10 can choose the wrong magnetic order in a metal."]}, "run_times": {"this_property": ["r²SCAN+rVV10 single point with electric field gradients, 2 runs (4 atoms, spin-polarised): 43 s (2,916 k-points) and 99 s (8,788 k-points) on 16 vCPUs (Intel Xeon).", "r²SCAN+rVV10 single point (4 atoms, 2,048 k-points, spin-polarised): 60 s on 16 vCPUs (Intel Xeon).", "Together these used 54 vCPU-minutes."]}}